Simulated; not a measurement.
{"formula": "Mg4Pd2Ag3", "space_group": "P-3m1", "property": "relaxed structure and formation energy", "method": {"name": "r²SCAN", "program": "dft", "known_error": "On alloys and other crystals with few anions or none in our tests, it missed measured formation enthalpies by 0.05 eV per atom and volumes by 1.5% on average. Its competing phases and elements may have used any of our builds. Put on one zero, their energies agreed within 0.13 meV per atom in nine of ten, but about one magnetic run in fifty ended in another state."}, "notes": ["A learned potential took the relaxation's first steps, and DFT finished it. No distortion of lower symmetry was looked for, except any that an order of spins or orbitals brings, so the crystal may be unstable against one.", "The hull is built from a list of measured and predicted phases of these elements, in the same method. Most of those were relaxed by a learned potential and then loosely by DFT, which in a few left the potential's cell as it was.", "In our tests the cohesive energies of 22 transition metals missed by 0.4 eV per atom on average, and a compound carries its elements' errors in proportion.", "The states at the Fermi level are averaged over about 0.1 eV.", "A label such as Mg1 counts that element's sites, in the structure's order.", "The formation energy is relative to hcp Mg, fcc Pd (ferromagnetic in r²SCAN, unlike the real metal; the moments lower that metal by about 10 meV per Pd atom) and fcc Ag.", "Our list of phases has no other structure of this formula, so none was compared."], "structure": {"cell": {"a": 4.529, "c": 8.568}, "sites": [["Mg", "2c", 0, 0, 0.3229], ["Mg", "2d", "1/3", "2/3", 0.1103], ["Pd", "2d", "1/3", "2/3", 0.7829], ["Ag", "1a", 0, 0, 0], ["Ag", "2d", "1/3", "2/3", 0.4435]], "relaxed_in": "r²SCAN", "before_relaxation": {"source": "a calculated one from the Alexandria database", "space_group": "P-3m1", "cell": {"a": 4.566, "c": 8.678}, "sites": [["Mg", "2c", 0, 0, 0.3217], ["Mg", "2d", "1/3", "2/3", 0.1093], ["Pd", "2d", "1/3", "2/3", 0.7832], ["Ag", "1a", 0, 0, 0], ["Ag", "2d", "1/3", "2/3", 0.4417]]}}, "values": {"formation_energy_eV_per_atom": -0.381, "energy_above_hull_meV_per_atom": 38, "cohesive_energy_eV_per_atom": 3.01, "band_gap_eV": 0.0, "states_at_fermi_level_per_eV_per_atom": 0.33, "unenhanced_sommerfeld_coefficient_mJ_per_K2_per_mol_of_atoms": 0.77, "density_g_per_cm3": 6.91, "volume_Å3_per_atom": 16.91, "magnetic_order": "none", "dimensions_of_bonding": 3, "is_polar": false, "nearest_neighbours_Å": {"Mg–Ag": 2.77, "Mg–Pd": 2.77, "Ag–Ag": 2.79}, "neighbours": {"Mg1": "7 Ag (1 at 2.77, 3 at 2.81 and 3 at 3.29 Å), 3 Pd at 2.77 Å and 4 Mg (1 at 3.03 and 3 at 3.19 Å)", "Mg2": "4 Pd (3 at 2.77 and 1 at 2.80 Å), 4 Ag (3 at 2.78 and 1 at 2.85 Å) and 6 Mg (3 at 3.19 and 3 at 3.23 Å)", "Pd": "7 Mg (6 at 2.77 and 1 at 2.80 Å) and 7 Ag (1 at 2.91, 3 at 3.21 and 3 at 3.26 Å)", "Ag1": "8 Mg (2 at 2.77 and 6 at 2.78 Å) and 6 Pd at 3.21 Å", "Ag2": "3 Ag at 2.79 Å, 7 Mg (3 at 2.81, 1 at 2.85 and 3 at 3.29 Å) and 4 Pd (1 at 2.91 and 3 at 3.26 Å)"}, "lowest_mixture_of_other_formulas": [{"formula": "Mg5Pd4Ag", "space_group": "P4/mmm", "share_of_atoms": 0.397, "formation_energy_eV_per_atom": -0.617, "structure_is_from": "Alexandria"}, {"formula": "Mg3PdAg2", "space_group": "P4/mmm", "share_of_atoms": 0.381, "formation_energy_eV_per_atom": -0.381, "structure_is_from": "Alexandria"}, {"formula": "MgAg3", "space_group": "Cmcm", "share_of_atoms": 0.222, "formation_energy_eV_per_atom": -0.13, "structure_is_by_analogy": true}], "energy_above_that_mixture_meV_per_atom": 38}, "notes_on_the_results": {"notes": ["No lower state came from starting with parallel spins."]}, "run_times": {"relaxation_and_ground_state": ["The learned potential PET-MAD, first guess at the structure, which DFT may not use (9 atoms): 16 s on 4 vCPUs (AMD EPYC).", "r²SCAN single point, 5 runs (9 atoms): from 7 s (75 k-points, spin-polarised) to 16 s (726 k-points) on 4 vCPUs (AMD EPYC), summing to 53 s.", "r²SCAN relaxation, 2 runs (9 atoms, 4 steps): 8 s (320 k-points) and 9 s (726 k-points) on 16 vCPUs (AMD EPYC).", "r²SCAN single point with band energies (9 atoms, 375 k-points, bands at 208 k-points): 11 s on 16 vCPUs (AMD EPYC).", "Together these used 12 vCPU-minutes."]}}